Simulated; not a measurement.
{"formula": "Ag14AuIn", "space_group": "Amm2", "property": "electric field gradients and quadrupole couplings", "method": {"name": "r²SCAN", "program": "dft", "known_error": "These runs use's own PAW data, which differ from the ground state's."}, "notes": ["The gradients are for atoms at rest. Vzz is the tensor's principal value of largest size. A coupling is the size of eQVzz/h, for the isotope's tabulated quadrupole moment Q (Stone, IAEA, INDC(NDS)-0833, 2021). A site's number counts its element's sites in the structure's order.", "Spin–orbit coupling is left out, which can move the gradients at and beside Au and In. In our tests it moved some heavy elements' by next to nothing, and Bi's in Bi₂Se₃ by over half."], "caution": "Some of these results are doubtful; see the notes after them.", "values": {"sites": {"Ag1": {"Vzz_1e21_V_per_m2": -0.87, "asymmetry": 0.1}, "Ag2": {"Vzz_1e21_V_per_m2": -0.74, "asymmetry": 0.09}, "Ag3": {"Vzz_1e21_V_per_m2": -0.47, "asymmetry": 0.34}, "Ag4": {"Vzz_1e21_V_per_m2": -1.24, "asymmetry": 0.0}, "Ag5": {"Vzz_1e21_V_per_m2": null}, "Ag6": {"Vzz_1e21_V_per_m2": -3.15, "asymmetry": 0.2}, "Ag7": {"Vzz_1e21_V_per_m2": -1.31, "asymmetry": 0.23}, "Au": {"Vzz_1e21_V_per_m2": -4.67, "asymmetry": 0.1, "Vzz_axis": "along c", "isotope": "197Au", "quadrupole_coupling_size_MHz": 61.8, "highest_NQR_line_MHz": 30.9}, "In": {"Vzz_1e21_V_per_m2": 2.67, "asymmetry": 0.1, "isotope": "115In", "quadrupole_coupling_size_MHz": 49.8, "highest_NQR_line_MHz": 8.3}}}, "structure": {"cell": {"a": 9.54, "b": 5.805, "c": 10.147}, "sites": [["Ag", "2a", 0, 0, 0], ["Ag", "2a", 0, 0, 0.5004], ["Ag", "4c", 0.2464, 0, 0.1648], ["Ag", "4c", 0.2487, 0, 0.6657], ["Ag", "4d", 0, 0.2502, 0.2502], ["Ag", "4e", 0.5, 0.2492, 0.0807], ["Ag", "8f", 0.247, 0.2492, 0.9164], ["Au", "2b", 0.5, 0, 0.8315], ["In", "2b", 0.5, 0, 0.3302]], "relaxed_in": "r²SCAN", "starting_structure": "a calculated one from the Alexandria database"}, "ground_state": {"method": "r²SCAN", "program": "dft", "energy_above_hull_meV_per_atom": 7, "magnetic_order": "none"}, "notes_on_the_results": {"notes": ["In 10²¹ V/m², Vzz comes out as +0.1 (asymmetry 0.23) at Ag5. That isn't given as a value, since it changes much with the k-points.", "At Au, a coarser mesh of k-points changes the gradient by 6%.", "By Löwdin's projections in the DFT code, Au's d orbitals hold 9.77 electrons, and dxy + dx²−y² − (dxz + dyz)/2 − dz² is −0.02, with z along the axis of Vzz. These counts move charge from anions to cations, so they compare only between sites with like neighbours, and to about 0.03 electron. A positive imbalance makes Vzz more positive, but uneven p orbitals, which aren't counted, often outweigh it.", "The gradient at Au is less sure than the known error says. Those of linear gold(I) were 11 to 38% too small, and those of square-planar gold(III) up to 1.9 mm/s off, most of all where the measured one is near zero.", "At Ag1, Ag2, Ag3, Ag4, Ag6, Ag7 and In, a coarser mesh of k-points may change the gradient by up to a quarter, or by 0.04 × 10²¹ V/m² where it is small."]}, "run_times": {"this_property": ["r²SCAN single point with electric field gradients (16 atoms, 847 k-points): 83 s on 16 vCPUs (Intel Xeon).", "r²SCAN single point with electric field gradients on a coarser k-mesh as a check (16 atoms, 400 k-points): 2.4 min on 4 vCPUs (Intel Xeon).", "r²SCAN single point (16 atoms, 864 k-points): 1.8 min on 16 vCPUs (Intel Xeon).", "Together these used 60 vCPU-minutes."]}}